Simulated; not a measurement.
{"formula": "La2Rh5Zn2Sn", "space_group": "P4/mbm", "property": "electric field gradients and quadrupole couplings", "method": {"name": "r²SCAN", "program": "dft", "known_error": "In our tests on 74 crystals, 83 quadrupole couplings of various elements lay typically 10% from the measured ones, and within 25% four times in five, though small ones can be far off."}, "notes": ["The gradients are for atoms at rest. Vzz is the tensor's principal value of largest size. A coupling is the size of eQVzz/h, for the isotope's tabulated quadrupole moment Q (Stone, IAEA, INDC(NDS)-0833, 2021). A site's number counts its element's sites in the structure's order.", "Spin–orbit coupling is left out, which can move the gradients at and beside Sn. In our tests it moved some heavy elements' by next to nothing, and Bi's in Bi₂Se₃ by over half."], "caution": "Some of these results are doubtful; see the notes after them.", "structure": {"cell": {"a": 9.846, "c": 3.663}, "sites": [["La", "4g", 0.1758, 0.6758, 0], ["Rh", "2c", 0, 0.5, 0.5], ["Rh", "8j", 0.0664, 0.2078, 0.5], ["Zn", "4g", 0.3782, 0.8782, 0], ["Sn", "2a", 0, 0, 0]], "relaxed_in": "r²SCAN", "starting_structure": "a calculated one from the Alexandria database"}, "values": {"sites": {"La": {"Vzz_1e21_V_per_m2": 12.2, "asymmetry": 0.32, "Vzz_axis": "along c", "isotope": "139La", "quadrupole_coupling_size_MHz": 61.0, "highest_NQR_line_MHz": 12.9}, "Rh1": {"Vzz_1e21_V_per_m2": -12.0, "asymmetry": 0.26}, "Rh2": {"Vzz_1e21_V_per_m2": -6.09, "asymmetry": 0.3}, "Zn": {"Vzz_1e21_V_per_m2": -6.15, "asymmetry": 0.4, "isotope": "67Zn", "quadrupole_coupling_size_MHz": 18.2, "highest_NQR_line_MHz": 5.29}, "Sn": {"Vzz_1e21_V_per_m2": 4.42, "asymmetry": 0.0}}}, "ground_state": {"method": "r²SCAN", "program": "dft", "energy_above_hull_meV_per_atom": 40, "magnetic_order": "none"}, "notes_on_the_results": {"notes": ["At Rh1, Rh2, Zn and Sn, a coarser mesh of k-points may change the gradient by up to a quarter, or by 0.04 × 10²¹ V/m² where it is small."]}, "run_times": {"this_property": ["r²SCAN single point with electric field gradients, 2 runs (20 atoms): 24 s (252 k-points) and 25 s (550 k-points) on 16 vCPUs (Intel Xeon)."]}}